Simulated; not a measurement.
{"material": "amorphous Sb₃₆Se₆₄", "nominal_atomic_percent": {"Sb": 36.0, "Se": 64.0}, "how_its_cells_were_made": "A learned potential (a NEP) cooled 6 melts of about 100 atoms (starting temperature 1200 K) at 0.7 to 2.1 K/ps, under 0.3 GPa, and another, PET-MAD, annealed them. VASP, in r²SCAN+rVV10 without spin, then relaxed each glass's atoms and volume at 0 K. The melts were cooled under a load, which was chosen to bring six trial glasses near their measured densities. So fast a quench leaves more disorder than a real glass has, and the composition may really crystallise or unmix.", "cell": "Number 2 of 6. One cell's values scatter about the glass's.", "atoms_in_the_cell": {"Sb": 36, "Se": 64}, "structure": {"method": "A learned potential's quench, last relaxed in r²SCAN+rVV10 by our DFT code.", "cubic_cell_side_angstrom": 14.414, "positions_angstrom": {"Sb": [[13.29, 13.54, 4.23], [13.59, 2.45, 2.17], [2.23, 13.81, 10.31], [2.01, 1.86, 12.81], [0.13, 6.56, 1.07], [11.27, 5.33, 3.32], [4.22, 4.9, 6.61], [5.36, 6.25, 9.89], [4.72, 12.76, 2.53], [5.67, 2.42, 14.04], [3.96, 8.05, 13.13], [11.49, 4.95, 9.31], [12.07, 9.89, 3.04], [0.26, 5.08, 11.18], [13.69, 11.88, 11.66], [7.45, 5.67, 0.64], [9.68, 9.32, 6.59], [13.56, 7.64, 6.91], [10.62, 10.9, 13.9], [3.54, 2.26, 3.66], [9.84, 2.26, 0.29], [0.69, 4.71, 4.75], [5.44, 12.94, 8.93], [12.54, 1.7, 11.1], [7.07, 9.59, 0.4], [2.88, 11.98, 5.98], [13.87, 11.5, 7.57], [5.83, 9.48, 4.56], [8.47, 12.76, 6.14], [3.6, 6.22, 2.74], [8.79, 1.61, 8.51], [7.96, 1.77, 4.43], [9.69, 12.25, 10.19], [2.17, 8.33, 9.63], [8.12, 5.07, 7.08], [13.7, 13.58, 0.59]], "Se": [[8.53, 0.87, 11.16], [2.16, 2.69, 5.82], [7.36, 7.54, 13.21], [12.98, 3.09, 4.61], [3.41, 1.24, 0.46], [6.23, 3.49, 8.0], [14.2, 11.44, 2.89], [1.27, 11.44, 9.56], [10.23, 8.79, 10.93], [0.17, 13.76, 6.54], [1.11, 10.0, 6.23], [11.42, 10.33, 9.56], [2.59, 6.79, 5.12], [8.17, 11.41, 13.23], [12.16, 4.44, 1.03], [11.69, 0.68, 2.05], [4.45, 14.35, 4.62], [11.46, 10.95, 5.43], [11.54, 2.33, 8.74], [1.18, 12.66, 13.22], [10.34, 11.5, 1.97], [10.25, 13.63, 7.97], [4.83, 10.9, 7.35], [4.97, 2.65, 11.47], [6.17, 0.59, 11.3], [10.99, 7.05, 6.64], [1.54, 4.14, 2.18], [10.04, 7.43, 1.96], [13.11, 8.77, 0.23], [7.62, 10.83, 9.34], [4.93, 4.87, 0.3], [0.83, 0.29, 2.87], [8.37, 8.5, 9.56], [14.22, 5.16, 7.19], [6.65, 0.67, 2.14], [9.68, 14.21, 4.38], [13.8, 7.97, 9.46], [9.06, 3.36, 2.53], [8.32, 4.03, 13.25], [9.7, 3.17, 6.15], [13.6, 6.85, 3.58], [4.86, 8.72, 10.69], [8.37, 8.39, 4.61], [6.89, 11.56, 3.36], [2.19, 8.11, 1.44], [3.55, 0.14, 8.18], [8.92, 5.04, 9.61], [12.04, 4.71, 11.87], [13.99, 1.63, 13.9], [5.4, 4.22, 4.29], [11.61, 13.23, 13.14], [0.34, 2.69, 10.09], [13.24, 13.82, 9.95], [6.87, 0.25, 6.89], [5.76, 7.73, 2.55], [8.27, 0.14, 0.5], [1.53, 8.47, 12.17], [4.18, 12.41, 11.25], [3.32, 10.77, 3.68], [1.73, 4.45, 13.24], [5.61, 7.12, 7.42], [11.15, 7.49, 14.29], [4.71, 10.38, 14.08], [2.82, 5.67, 9.5]]}}, "density": {"method": "The volume that VASP's r²SCAN+rVV10 gave after the learned potential's quench.", "known_error": "It was about 4% under the measured density in 32 chalcogenide glasses and films.", "g_per_cm3": 5.23}, "thermal_conductivity": {"method": "Calculated by the harmonic theory of Allen and Feldman, in r²SCAN+rVV10 without spin, by our plane-wave PAW DFT code. That relaxed the cell's atoms again at its volume, to 0.003 eV/Å, and found its force constants by perturbation theory, at 300 eV and Γ. They were interpolated to 4×4×4 wavevectors. The long-ranged forces of the Born charges are left out in this cell, where the filled and empty levels at that k-point, which may be a defect's, lie within 0.5 eV, and the levels there are smeared by 0.05 eV. A mode's diffusivity sums its couplings to the others by the heat flux, and we gave that sum's delta function a Gaussian's standard deviation of 0.34 meV, which is four spacings of the lower half of the modes. The modes have Bose–Einstein statistics, and the structure is frozen at every temperature. Anharmonicity, the long free paths of sound waves, any electrons' heat and a film's interfaces are left out.", "known_error": "It usually reads low, and it failed its check on changes. For about 35 chalcogenide glasses and films at room temperature, it gave a median of about 0.75 of the measured value, and 0.6 to 1.15 for eight in ten. Most bulk selenides read about 0.7, as did Ge₂Sb₂Te₅, the best-measured film, while one laboratory's films and two Te-rich glasses mostly read high. It followed the changes among bulk Ge–Ga–Se glasses, but among like tellurides it did worse than assuming none. Other temperatures are unchecked, and many such glasses soften or crystallise below 600 K.", "at_300_k_w_per_m_k": 0.179, "along_x_y_and_z_at_300_k_w_per_m_k": [0.2, 0.158, 0.181], "by_temperature_w_per_m_k": {"100 K": 0.161, "150 K": 0.172, "200 K": 0.176, "250 K": 0.178, "300 K": 0.179, "400 K": 0.181, "500 K": 0.181, "600 K": 0.182}}, "notes_on_the_results": {"remarks": ["1 of the 6 melts showed Bragg peaks at first, and ended amorphous only when cooled again, faster."]}, "run_times": ["r²SCAN+rVV10 relaxation, perturbation theory and Allen–Feldman sums in our DFT code (100 atoms): 1,234 s on 16 vCPUs (AMD EPYC)."]}